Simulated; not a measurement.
{"formula": "C7H5AlCl2O2", "space_group": "P-1", "property": "relaxed structure and formation energy", "method": {"name": "r²SCAN+rVV10", "program": "dft", "known_error": "On molecular and organic crystals with hydrogen in our tests, none with a Hubbard U, it put 14 formation energies 0.1 eV per atom below their measured enthalpies, and made volumes 5% too small, on average. Its competing phases and elements may have used any of our builds. Put on one zero, their energies agreed within 0.13 meV per atom in nine of ten, but about one magnetic run in fifty ended in another state."}, "notes": ["The hull is built from a list of measured and predicted phases of these elements, in the same method. Most of those were relaxed by a learned potential and then loosely by DFT, which in a few left the potential's cell as it was.", "The formation energy leaves out zero-point energy, which matters with so much hydrogen.", "The cohesive energy is relative to free atoms, and not to free molecules.", "An organic compound can lie far above the hull and still keep, since its bonds change only over high barriers.", "The groups are judged by their atoms' distances, and leave out bonds to metals.", "A label such as H1 counts that element's sites, in the structure's order.", "The formation energy is relative to fcc Al, H₂ molecules, graphite, O₂ molecules and Cl₂ molecules.", "Our list of phases has no other structure of this formula, so none was compared.", "In a crystal of molecules, the gap in r²SCAN+rVV10 was typically 35 to 45% narrower than by G₀W₀ in our tests."], "values": {"formation_energy_eV_per_atom": -0.645, "energy_above_hull_meV_per_atom": 166, "cohesive_energy_eV_per_atom": 5.22, "band_gap_eV": 3.37, "gap_is_direct": false, "least_direct_gap_eV": 3.4, "density_g_per_cm3": 1.66, "volume_Å3_per_atom": 12.9, "magnetic_order": "none", "covalent_groups_of_non_metals_per_formula_unit": {"C7H5O2": 1}, "dimensions_of_bonding": 0, "is_polar": false, "nearest_neighbours_Å": {"H–C": 1.08, "C–O": 1.27, "C–C": 1.38, "Al–O": 1.76, "Al–Cl": 2.11}, "neighbours": {"Al": "2 O at 1.76 and 1.78 Å (107° apart) and 2 Cl at 2.11 Å [AlO₂Cl₂ tetrahedron, angles 107 to 115°]", "H1, H2, H3, H4 and H5": "1 C at 1.08 Å", "C1": "2 O at 1.27 Å (121° apart) and 1 C at 1.46 Å", "C2": "3 C (2 at 1.40 and 1 at 1.46 Å)", "C3, C4, C5, C6 and C7": "1 H at 1.08 Å and 2 C at 1.38 to 1.40 Å (C–C–C 119 to 121°)", "O1 and O2": "1 C at 1.27 Å and 1 Al at 1.76 to 1.78 Å (C–O–Al 135 to 159°)", "Cl1 and Cl2": "1 Al at 2.11 Å"}, "lowest_mixture_of_other_formulas": [{"formula": "C", "share_of_atoms": 0.382}, {"formula": "AlCl3·6H2O", "space_group": "R-3c", "share_of_atoms": 0.324, "formation_energy_eV_per_atom": -1.316, "structure_is_from": "the Materials Project"}, {"formula": "CH4", "space_group": "I-43m", "share_of_atoms": 0.147, "formation_energy_eV_per_atom": -0.258, "structure_is_from": "the Materials Project"}, {"formula": "AlCl3", "space_group": "C2/m", "share_of_atoms": 0.098, "formation_energy_eV_per_atom": -1.856, "structure_is_from": "the Materials Project"}, {"formula": "Al2O3", "space_group": "R-3c", "share_of_atoms": 0.049, "formation_energy_eV_per_atom": -3.369, "structure_is_from": "the Materials Project"}], "energy_above_that_mixture_meV_per_atom": 166}, "measured": ["Measured at 100 K: a = 7.189 Å, b = 8.683 Å, c = 8.918 Å, α = 113.52°, β = 112.42° and γ = 93.64° (Inorganic Chemistry, 2009; COD 4303722). The relaxed volume is 3.9% smaller. In the measured cell, the relaxed fractional coordinates put every atom but H within 0.21 Å of its measured place, and every H within 0.32 Å. A measured place of H is often rough, above all where it was found with X-rays, which hardly see H and put it too near the atom that it is bonded to.", "Measured: volume 13.42 Å³/atom (100 K, diffraction)."], "structure": {"cell": {"a": 7.18, "b": 8.484, "c": 8.622, "alpha": 111.07, "beta": 111.26, "gamma": 96.46}, "sites": [["Al", "2i", 0.048, 0.2712, 0.1293], ["H", "2i", 0.2303, 0.7475, 0.37], ["H", "2i", 0.2057, 0.2843, 0.5374], ["H", "2i", 0.4043, 0.8024, 0.6973], ["H", "2i", 0.3843, 0.3399, 0.8651], ["H", "2i", 0.4831, 0.1019, 0.9449], ["C", "2i", 0.1036, 0.9796, 0.2413], ["C", "2i", 0.2079, 0.0126, 0.4341], ["C", "2i", 0.264, 0.8763, 0.4788], ["C", "2i", 0.2507, 0.18, 0.5732], ["C", "2i", 0.3621, 0.908, 0.6624], ["C", "2i", 0.3501, 0.2109, 0.7564], ["C", "2i", 0.4052, 0.0751, 0.8006], ["O", "2i", 0.0703, 0.8278, 0.1168], ["O", "2i", 0.0447, 0.1006, 0.1992], ["Cl", "2i", 0.1406, 0.5781, 0.7863], ["Cl", "2i", 0.3583, 0.4147, 0.2276]], "relaxed_in": "r²SCAN+rVV10", "before_relaxation": {"source": "a measured one from the Crystallography Open Database", "space_group": "P-1", "cell": {"a": 7.189, "b": 8.683, "c": 8.918, "alpha": 113.52, "beta": 112.42, "gamma": 93.64}, "sites": [["Al", "2i", 0.054, 0.2704, 0.1311], ["H", "2i", 0.2106, 0.7599, 0.3641], ["H", "2i", 0.2336, 0.2737, 0.5509], ["H", "2i", 0.3649, 0.7987, 0.6636], ["H", "2i", 0.3936, 0.3141, 0.8513], ["H", "2i", 0.4553, 0.0773, 0.9071], ["C", "2i", 0.1118, 0.987, 0.2409], ["C", "2i", 0.21, 0.013, 0.4302], ["C", "2i", 0.2477, 0.8721, 0.4634], ["C", "2i", 0.262, 0.1781, 0.5744], ["C", "2i", 0.3389, 0.8948, 0.6403], ["C", "2i", 0.3553, 0.2017, 0.7521], ["C", "2i", 0.3926, 0.0609, 0.785], ["O", "2i", 0.0672, 0.8365, 0.1115], ["O", "2i", 0.0744, 0.1143, 0.2108], ["Cl", "2i", 0.1428, 0.585, 0.7872], ["Cl", "2i", 0.3543, 0.414, 0.2204]]}}, "notes_on_the_results": {"notes": ["DFT reaches this structure both by itself and after a learned potential has taken the relaxation's first steps. No distortion of lower symmetry was looked for, except any that an order of spins or orbitals brings, so the crystal may be unstable against one.", "The strongest bonds, judged by their lengths, form separate Al₂H₁₀C₁₄O₄Cl₄ groups, and the shortest contact between those is H–H at 2.25 Å. Between atoms other than H it is C–O at 3.40 Å.", "No moments survive from a start with parallel spins.", "The band gap is indirect, from a point near k = (0.23, −0.01, 0.12) to the zone-boundary point k = (0, 0.5, 0). The least direct gap lies at a point near k = (−0.24, 0.06, 0.59). Here k is in the reciprocal axes of the conventional cell."]}, "run_times": {"relaxation_and_ground_state": ["The learned potential PET-MAD, first guess at the structure, which DFT may not use (34 atoms): 16 s on 4 vCPUs (Intel Xeon).", "r²SCAN+rVV10 single point, 2 runs (34 atoms, spin-polarised): 11 s (3×3×3 k-mesh) and 12 s (36 k-points) on 16 vCPUs (AMD EPYC).", "r²SCAN+rVV10 relaxation, 5 runs (34 atoms): from 10 s (36 k-points, 2 steps) to 34 s (3×3×3 k-mesh, 16 steps) on 16 vCPUs (AMD EPYC), summing to 95 s.", "r²SCAN+rVV10 single point with band energies, 3 runs (34 atoms, 36 k-points): from 10 s (bands at 30 k-points) to 14 s (bands at 125 k-points) on 16 vCPUs (AMD EPYC), summing to 36 s.", "Together these used 42 vCPU-minutes."]}}